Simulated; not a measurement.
{"formula": "TlCeAuSe3", "space_group": "Cmcm", "property": "Bader charges", "method": {"name": "r²SCAN+rVV10, with Bader's analysis of the density", "program": "our DFT code", "known_error": "In our tests on over 100 crystals, our DFT code's and VASP's mean charges of an element differed by 0.01 e in the median, and by about 0.3 e at most, in perchlorates, where our DFT code's match a calculation with all the electrons."}, "notes": ["Sites are numbered by element in the order of the structure's list, and are given only where an element's atoms differ by 0.05 e or more.", "A Bader charge is not an oxidation state: in a salt it's usually smaller, and in an alloy it also counts how the atoms share the space.", "Our own script averages the atoms' charges, and gives any maximum of the density on a bond between two like atoms of a non-metal or metalloid to those atoms.", "The values leave out spin–orbit coupling.", "The remaining notes are on the crystal's structure and ground state.", "r²SCAN leaves the 4f electron of trivalent Ce at the Fermi level, which can make an insulator a metal. A partly filled 4f shell has several states in r²SCAN, and a calculation can end in one that is up to 0.1 eV per atom above the lowest.", "Without spin–orbit coupling, a narrow gap in r²SCAN+rVV10 of a compound of Sb, Te, Hg or Tl can be too wide as well as too narrow.", "With spin–orbit coupling a gap in r²SCAN+rVV10 is usually too narrow, so it needn't be nearer the real one than the gap without."], "caution": "The crystal's structure or ground state is in some doubt; see the notes after the results.", "structure": {"cell": {"a": 4.181, "b": 14.143, "c": 10.77}, "sites": [["Tl", "4c", 0, 0.2478, 0.25], ["Ce", "4a", 0, 0, 0], ["Au", "4c", 0, 0.5466, 0.25], ["Se", "4c", 0, 0.9278, 0.25], ["Se", "8f", 0, 0.3638, 0.5436]], "relaxed_in": "r²SCAN+rVV10", "starting_structure": "a calculated one from the Alexandria database"}, "values": {"mean_charges_e": {"Tl": 0.61, "Ce": 1.81, "Au": -0.16, "Se": -0.75}, "charges_of_unlike_sites_e": {"Se1": -0.71, "Se2": -0.77}, "mean_basin_volumes_Å3": {"Tl": 28.9, "Ce": 19.1, "Au": 22.9, "Se": 29.4}}, "ground_state": {"method": "r²SCAN+rVV10", "program": "our DFT code", "energy_above_hull_meV_per_atom": 23, "magnetic_order": "none"}, "notes_on_the_results": {"notes": ["The remaining notes are on the crystal's structure and ground state.", "Its Ce comes out tetravalent, with no moment, which is doubtful in a compound without N, O, F or Cl: in our tests Ce was trivalent in all 30 such compounds that had a gap and a measured structure, though most of their formulas ask for that. So the real crystal, if it exists, may have moments on Ce, and then a narrower gap or none, whatever the method's usual error."]}, "run_times": {"this_property": ["Our DFT code, r²SCAN+rVV10 single point with Bader charges (12 atoms, 144 k-points): 2.4 min on 4 vCPUs (Intel Xeon)."]}}